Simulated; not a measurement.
{"material": "amorphous SiO₂/largely crystalline HfO₂ with an oxide layer of 75% Lu and 25% Pm", "family": "dipole layers between amorphous silica and largely crystalline hafnia", "design": {"dopant": "Pm", "codopant": "Lu", "share": 75}, "added_cations_1e14_per_cm2": {"Lu": 5.44, "Pm": 1.81}, "method": "Learned potentials made this structure. NEP89 quenched the two films, and PET-MAD relaxed them, and then, with every mass set to 25 u, melted the middle of the stack at 5000 K, held it at 3200 K for 4.5 ps, cooled it to 1400 K in 9 ps and then to 100 K, and relaxed it. r²SCAN in our DFT code at 500 eV (PAW, Γ point, dipole correction) then relaxed it for up to 12 steps, towards 0.12 eV/Å. Atoms tagged 0 stayed where the potentials put them, and those tagged 2 moved as one body. The undoped stacks' and crystalline oxides' values were calculated beforehand in our DFT code, with the same PAW files. A threshold shift is the vacuum step of a blank, which is the same stack with a layer of HfO₂, less this stack's. The learned potential is poor for open 4f shells, so it melted La in place of Pm, and only the DFT relaxation tells the two apart. There Pm is trivalent, with its 4f electrons held in the core, so their levels are left out of the gap.", "check_against_measurements": "This method missed its check: for six elements, differences between mean shifts were 0.32 V off, where 0.25 was allowed and predicting no change gives 0.44. That supports a large change's direction, and not its size. The other quantities are unchecked. No measured shift was compared for Lu. No measured shift was compared for Pm.", "limits": "There is no silicon channel, gate metal or fixed charge, and the layer was put at the interface by hand. The potentials have no explicit long-range electrostatics. PET-MAD's energies favour large dipoles more than r²SCAN's do, so it probably exaggerates differences between layers. The slab's free faces can set its gap. The melt's height is fixed by an assumed volume for each oxide, which the added thickness mostly repeats.", "note": "This is one small glass. Its step scatters from glass to glass by 0.6 to 1.2 V, depending on the layer, so only the mean of many is a prediction. A state's shares are as our DFT code divides it among the atoms, and another division would give other shares.", "caution": "Some of these results are doubtful; see the notes after them.", "zero_of_the_shifts": "The blank only adds HfO₂ to HfO₂, which should shift nothing, yet its vacuum step lies 0.26 ± 0.05 V from that of the stack with no layer, for an unknown cause. So the zero of these shifts is unsure by about that much, and those from the blank were mostly more negative than the measured ones.", "threshold_shift_of_all_cells_V": {"mean": -0.288, "standard_error": 0.068, "cells": 128, "mean_from_the_stack_with_no_layer": -0.024}, "r2SCAN": {"vacuum_step_hafnia_less_silica_eV": 0.977, "slab_gap_eV": 2.136, "highest_filled_state_shares": {"O": 0.94, "Si": 0.0, "Hf": 0.06, "Pm": 0.0, "Lu": 0.0}, "lowest_empty_state_shares": {"O": 0.55, "Si": 0.43, "Hf": 0.0, "Pm": 0.0, "Lu": 0.02}, "threshold_shift_V": -2.067, "largest_force_left_eV_per_angstrom": 0.174, "dopants": {"Lu": {"effective_coordination_number": 5.18, "oxygen_bond_angstrom": 2.216, "share_of_its_oxygens_on_Si": 0.48, "share_of_its_oxygens_on_Hf": 0.6}, "Pm": {"effective_coordination_number": 5.63, "oxygen_bond_angstrom": 2.373, "share_of_its_oxygens_on_Si": 0.33, "share_of_its_oxygens_on_Hf": 0.83}}, "Si_O_Si_bridges": 38, "oxygens_on_one_Si": 18, "O_O_bonds": 0}, "structure_from_the_learned_potentials": {"cell_angstrom": [10.5, 10.5, 29.0], "elements": "O O O Si O O Si Si O O O O O O Si O O Si Si O O O Si O O Si Si Si Si O O O Si Si O O O O O O O O O Si O Si O O O O O O Si Si Si O Si O Si O Si O O Si O Si Si O O O O O O O Hf Hf O O O Hf O O O Hf O Hf Hf O O O O Hf O Hf O O Hf O Hf O Hf O O Hf O Hf O O O O O O Hf O O O O Hf Hf Hf O O O O O Hf O Hf O O O Hf Hf Hf O O Hf O Hf O O O O O Pm O Pm O Lu O O O O O Lu Lu Lu Lu O Lu O O O O", "tags": "01010100010011000111100111110000001010000111001100110011100000001111001121211112211112222111111121111222212212222111221122211112121121122122112111111111111111111111", "positions_angstrom": [[1.491, 1.993, 8.728], [2.469, 3.932, 10.432], [9.067, 2.102, 5.222], [6.722, 6.08, 14.044], [9.126, 8.83, 7.38], [1.611, 3.956, 17.022], [10.117, 4.784, 8.104], [3.852, 3.66, 6.391], [1.049, 8.034, 7.446], [6.08, 9.323, 14.954], [8.272, 7.332, 5.379], [5.706, 0.946, 7.949], [7.156, 2.272, 9.448], [0.335, 10.137, 8.964], [5.2, 6.271, 7.006], [8.322, 10.027, 5.184], [3.523, 3.583, 7.951], [1.215, 0.722, 9.813], [10.5, 3.87, 17.402], [10.424, 4.642, 12.273], [8.243, 8.445, 11.342], [2.605, 4.09, 5.479], [10.39, 8.672, 8.382], [0.417, 1.46, 11.054], [8.626, 6.04, 10.978], [6.749, 3.2, 10.721], [7.666, 9.929, 11.403], [9.368, 4.6, 11.079], [1.323, 4.971, 5.853], [8.034, 4.657, 5.576], [4.728, 7.453, 6.0], [4.507, 6.543, 8.453], [7.152, 0.854, 8.7], [3.943, 8.838, 6.296], [3.91, 7.804, 10.596], [4.949, 4.838, 6.301], [10.211, 4.527, 9.659], [9.481, 3.463, 7.4], [6.614, 1.457, 5.503], [8.233, 0.871, 7.481], [0.058, 4.29, 5.114], [7.301, 10.214, 9.821], [9.661, 3.759, 16.018], [3.902, 7.883, 9.065], [1.112, 4.947, 7.481], [1.286, 8.006, 5.834], [8.795, 0.366, 12.046], [2.564, 0.141, 10.418], [4.82, 10.1, 5.869], [6.773, 6.34, 7.267], [8.262, 3.489, 11.287], [10.169, 7.715, 9.645], [9.26, 3.594, 5.783], [5.319, 1.043, 6.359], [2.415, 3.26, 9.047], [0.831, 1.184, 16.433], [10.253, 0.944, 12.498], [9.29, 6.03, 7.464], [9.034, 8.709, 5.755], [0.013, 8.662, 5.106], [8.076, 6.075, 6.383], [2.578, 8.879, 5.445], [1.52, 6.485, 5.356], [8.101, 0.973, 5.858], [0.182, 7.677, 15.14], [5.6, 8.944, 13.458], [9.44, 7.435, 11.075], [10.494, 7.4, 12.276], [3.565, 8.89, 7.875], [4.25, 2.17, 5.963], [6.354, 9.865, 12.323], [5.92, 2.397, 11.865], [6.828, 5.388, 23.188], [8.281, 6.442, 14.322], [4.116, 5.625, 23.288], [2.309, 8.451, 18.884], [6.755, 2.964, 14.82], [4.778, 3.002, 19.731], [10.026, 2.52, 18.382], [4.233, 1.722, 23.327], [8.14, 0.273, 23.33], [9.934, 5.086, 18.306], [6.417, 4.92, 12.968], [7.653, 8.981, 19.346], [4.041, 9.076, 13.202], [6.898, 7.315, 22.501], [1.334, 3.581, 21.718], [5.194, 7.338, 23.721], [10.414, 3.505, 23.307], [7.309, 2.5, 17.372], [7.505, 3.904, 20.036], [10.331, 6.226, 13.868], [1.51, 7.14, 20.073], [0.553, 0.603, 18.356], [8.211, 1.41, 21.037], [2.126, 4.144, 19.982], [9.49, 9.095, 23.123], [4.263, 3.482, 15.492], [3.859, 4.771, 19.626], [6.499, 8.758, 17.536], [8.125, 1.967, 19.1], [7.957, 8.073, 23.894], [8.243, 6.198, 21.357], [9.106, 5.124, 22.881], [5.623, 1.971, 21.894], [4.328, 0.952, 19.367], [2.647, 2.131, 22.246], [4.826, 5.412, 21.473], [8.971, 0.093, 18.642], [2.262, 5.037, 22.725], [2.911, 0.014, 23.487], [8.415, 9.028, 21.412], [6.318, 3.893, 21.739], [6.652, 7.185, 19.618], [3.627, 10.352, 21.063], [10.473, 5.138, 21.359], [10.189, 6.784, 23.367], [4.106, 8.952, 22.957], [4.658, 9.723, 16.514], [5.126, 3.238, 13.515], [4.563, 3.672, 23.802], [5.424, 0.032, 23.447], [7.951, 3.312, 22.786], [3.982, 9.548, 18.483], [8.91, 7.723, 18.472], [5.489, 6.92, 17.934], [6.434, 0.314, 19.656], [9.318, 1.817, 22.664], [7.069, 5.488, 17.683], [0.138, 0.367, 23.275], [3.883, 6.831, 19.137], [6.126, 3.901, 16.577], [6.76, 0.132, 21.822], [8.368, 5.813, 19.276], [6.011, 7.338, 13.166], [2.809, 7.365, 23.183], [1.62, 0.235, 21.754], [2.452, 1.465, 18.61], [1.226, 6.842, 21.976], [5.731, 8.786, 21.554], [0.332, 1.799, 21.142], [4.566, 4.902, 17.663], [0.768, 8.811, 22.09], [4.771, 1.149, 17.296], [8.484, 8.383, 16.106], [1.102, 9.202, 17.449], [3.057, 5.572, 15.82], [4.058, 7.702, 16.569], [5.066, 5.906, 11.528], [5.942, 4.527, 10.28], [5.906, 5.776, 15.404], [3.087, 10.47, 15.492], [10.09, 2.128, 13.546], [3.316, 2.149, 13.158], [1.935, 3.774, 12.603], [0.92, 9.827, 15.336], [2.849, 2.004, 16.54], [2.923, 0.159, 12.52], [9.22, 10.332, 15.429], [8.788, 2.033, 15.268], [0.872, 10.389, 13.103], [1.316, 9.943, 19.86], [3.865, 4.767, 12.807], [1.503, 5.191, 14.198]]}, "structure_after_r2SCAN": {"cell_angstrom": [10.5, 10.5, 29.0], "elements": "O O O Si O O Si Si O O O O O O Si O O Si Si O O O Si O O Si Si Si Si O O O Si Si O O O O O O O O O Si O Si O O O O O O Si Si Si O Si O Si O Si O O Si O Si Si O O O O O O O Hf Hf O O O Hf O O O Hf O Hf Hf O O O O Hf O Hf O O Hf O Hf O Hf O O Hf O Hf O O O O O O Hf O O O O Hf Hf Hf O O O O O Hf O Hf O O O Hf Hf Hf O O Hf O Hf O O O O O Pm O Pm O Lu O O O O O Lu Lu Lu Lu O Lu O O O O", "tags": "01010100010011000111100111110000001010000111001100110011100000001111001121211112211112222111111121111222212212222111221122211112121121122122112111111111111111111111", "positions_angstrom": [[1.491, 1.993, 8.728], [2.459, 4.024, 10.378], [9.067, 2.102, 5.222], [6.601, 6.196, 13.815], [9.126, 8.83, 7.38], [1.675, 4.271, 16.661], [10.117, 4.784, 8.104], [3.852, 3.66, 6.391], [1.049, 8.034, 7.446], [5.983, 9.355, 14.655], [8.272, 7.332, 5.379], [5.706, 0.946, 7.949], [7.181, 2.24, 9.458], [0.381, 10.138, 8.901], [5.2, 6.271, 7.006], [8.322, 10.027, 5.184], [3.523, 3.583, 7.951], [1.152, 0.751, 9.816], [10.574, 4.296, 17.008], [10.325, 4.672, 12.276], [8.243, 8.487, 11.394], [2.605, 4.09, 5.479], [10.39, 8.672, 8.382], [0.185, 1.509, 10.888], [8.564, 6.079, 10.872], [6.699, 3.208, 10.672], [7.602, 9.936, 11.314], [9.298, 4.646, 11.063], [1.323, 4.971, 5.853], [8.034, 4.657, 5.576], [4.728, 7.453, 6.0], [4.507, 6.543, 8.453], [7.152, 0.854, 8.7], [3.943, 8.838, 6.296], [3.698, 7.729, 10.567], [4.949, 4.838, 6.301], [10.186, 4.536, 9.657], [9.481, 3.463, 7.4], [6.614, 1.457, 5.503], [8.233, 0.871, 7.481], [0.058, 4.29, 5.114], [7.335, 10.132, 9.704], [9.78, 4.346, 15.54], [3.8, 7.85, 9.049], [1.112, 4.947, 7.481], [1.286, 8.006, 5.834], [8.605, 0.476, 11.99], [2.496, 0.292, 10.514], [4.82, 10.1, 5.869], [6.773, 6.34, 7.267], [8.19, 3.537, 11.248], [10.159, 7.767, 9.677], [9.26, 3.594, 5.783], [5.319, 1.043, 6.359], [2.43, 3.234, 9.055], [0.66, 1.423, 16.021], [10.089, 1.04, 12.364], [9.29, 6.03, 7.464], [9.034, 8.709, 5.755], [0.013, 8.662, 5.106], [8.076, 6.075, 6.383], [2.578, 8.879, 5.445], [1.52, 6.485, 5.356], [8.101, 0.973, 5.858], [-0.065, 7.763, 15.093], [5.458, 8.963, 13.178], [9.418, 7.443, 11.117], [10.402, 7.318, 12.346], [3.565, 8.89, 7.875], [4.25, 2.17, 5.963], [6.176, 9.896, 12.048], [5.829, 2.427, 11.794], [6.734, 5.642, 22.816], [8.105, 6.602, 14.186], [4.022, 5.88, 22.916], [2.312, 8.658, 18.528], [6.75, 3.219, 14.696], [4.777, 3.326, 19.332], [10.035, 2.881, 17.828], [4.138, 1.977, 22.955], [8.046, 0.528, 22.958], [9.954, 5.443, 17.951], [6.38, 4.995, 12.764], [7.631, 9.325, 18.955], [3.896, 9.061, 13.0], [6.803, 7.57, 22.129], [1.24, 3.836, 21.346], [5.1, 7.592, 23.349], [10.32, 3.76, 22.935], [7.341, 2.697, 17.127], [7.53, 4.192, 19.679], [10.213, 6.13, 14.03], [1.458, 7.366, 19.697], [0.564, 0.845, 18.035], [8.093, 1.678, 20.684], [2.021, 4.353, 19.6], [9.396, 9.35, 22.751], [4.253, 3.687, 15.326], [3.74, 5.042, 19.296], [6.388, 9.027, 17.19], [8.265, 2.37, 18.821], [7.862, 8.328, 23.522], [8.149, 6.452, 20.985], [9.012, 5.379, 22.509], [5.529, 2.226, 21.522], [4.3, 1.214, 19.009], [2.552, 2.386, 21.874], [4.732, 5.667, 21.101], [9.007, 0.443, 18.389], [2.168, 5.292, 22.353], [2.816, 0.269, 23.115], [8.321, 9.283, 21.04], [6.224, 4.148, 21.367], [6.658, 7.495, 19.28], [3.585, 10.704, 20.696], [10.372, 5.392, 20.971], [10.095, 7.039, 22.995], [4.011, 9.206, 22.585], [4.567, 9.927, 16.193], [5.122, 3.382, 13.428], [4.469, 3.927, 23.43], [5.33, 0.287, 23.075], [7.857, 3.567, 22.414], [3.938, 9.833, 18.152], [8.812, 8.032, 18.005], [5.438, 7.179, 17.688], [6.329, 0.528, 19.306], [9.223, 2.071, 22.292], [7.022, 5.732, 17.371], [0.044, 0.622, 22.903], [3.887, 7.126, 18.931], [6.064, 4.069, 16.433], [6.666, 0.387, 21.45], [8.353, 6.126, 18.932], [5.904, 7.391, 12.859], [2.715, 7.62, 22.811], [1.525, 0.49, 21.382], [2.425, 1.731, 18.174], [1.132, 7.097, 21.604], [5.636, 9.041, 21.182], [0.216, 2.048, 20.699], [4.504, 5.225, 17.39], [0.674, 9.066, 21.718], [4.718, 1.368, 16.862], [8.238, 8.51, 15.744], [1.103, 9.508, 17.15], [3.227, 5.807, 15.469], [3.865, 7.93, 16.37], [4.992, 5.907, 11.313], [5.878, 4.473, 10.104], [5.693, 5.972, 15.132], [2.966, 10.625, 15.078], [9.997, 2.236, 13.402], [3.207, 2.339, 13.203], [1.898, 3.952, 12.537], [0.681, 9.901, 15.1], [2.762, 2.208, 16.094], [2.82, 0.296, 12.668], [9.071, 10.467, 15.21], [8.974, 2.215, 15.276], [0.704, 10.466, 12.921], [1.337, 10.18, 19.51], [3.847, 4.893, 12.702], [1.572, 5.444, 14.026]]}, "notes_on_the_results": {"known_limit": "Where our DFT code holds a lanthanide's 4f shell in the core, it uses pslibrary's PAW files with an added f projector. That projector was set by agreement with VASP, so a repeat in VASP isn't wholly independent. "}, "run_times": ["melt and quench of 2 cells with the learned potential PET-MAD, 64 runs (164 atoms): 2,552 to 5,030 s each on 4 vCPUs (AMD EPYC, Intel Xeon).", "r²SCAN relaxation in our DFT code, 128 runs (164 atoms): 147 to 1,136 s each on 16 vCPUs (AMD EPYC, Intel Xeon).", "HSE06 single point in our DFT code, 4 runs (164 atoms): 464 to 1,301 s each on 16 vCPUs (AMD EPYC, Intel Xeon)."]}